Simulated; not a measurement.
{"formula": "Ta2PtSe4S2", "space_group": "C2/m", "property": "band gap", "method": {"name": "HSE06, without phonons or spin–orbit coupling, but for the values that name the coupling", "program": "dft", "known_error": "In our tests HSE06 closed several narrow gaps, of up to 0.3 eV, and an optical one of 0.75 eV. A zero can also be false where the real crystal has a lower symmetry."}, "notes": ["The calculation keeps the crystal's symmetry, so it could miss a gap that needs orbitals or charges to order, or atoms to pair."], "values": {"band_gap_eV": 0.0, "band_gap_with_spin_orbit_eV": 0.0}, "structure": {"cell": {"a": 12.453, "b": 3.349, "c": 10.565, "beta": 118.53}, "sites": [["Pt", "2a", 0, 0, 0], ["Ta", "4i", 0.3193, 0, 0.7112], ["Se", "4i", 0.2247, 0, 0.1302], ["Se", "4i", 0.3452, 0, 0.4672], ["S", "4i", 0.0158, 0, 0.2296]], "relaxed_in": "r²SCAN+rVV10", "starting_structure": "a calculated one from the Open Quantum Materials Database"}, "ground_state": {"method": "r²SCAN+rVV10", "program": "dft", "energy_above_hull_meV_per_atom": 26, "band_gap_eV": 0.0, "band_gap_with_spin_orbit_eV": 0.0, "magnetic_order": "none"}, "notes_on_the_results": {"notes": ["The valence and conduction bands overlap, by at least 0.36 eV.", "When HSE06 is made self-consistent with spin–orbit coupling, any gap is still under 0.05 eV."]}, "run_times": {"this_property": ["HSE06 single point with band energies (9 atoms, 108 k-points, bands at 12 k-points): 95 s on 16 vCPUs (Intel Xeon).", "HSE06 single point (9 atoms, 108 k-points): 41 s on 16 vCPUs (Intel Xeon).", "HSE06+SOC single point with band energies (9 atoms, 108 k-points, bands at 2 k-points): 5.6 min on 32 vCPUs (Intel Xeon).", "Together these used 3.6 vCPU-hours."]}}